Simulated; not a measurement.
{"formula": "Zr2Ga", "space_group": "I4/mcm", "property": "relaxed structure and ground state", "method": {"name": "PBEsol", "program": "VASP 6.6.1", "in_general": "The crystal is relaxed with density functional theory in VASP, a plane-wave PAW code, using PBEsol, a GGA functional, with spin. DFT starts from a learned potential's guess (PET-MAD or PET-OMat) where that lies near the starting structure, and from the starting structure too where the guess goes far. A few collinear magnetic orders are tried wherever a moment survives, and the relaxation keeps the starting symmetry unless such an order lowers it. All this is at 0 K, for perfectly ordered crystals, without zero-point energy, spin–orbit coupling, a Hubbard U or long-range dispersion forces. VASP gives the energies, forces and stresses, and our own optimiser moves the atoms and the cell, with the stress corrected for the finite cutoff."}, "structure": {"cell": {"a": 6.631, "c": 5.381}, "sites": [["Zr", "8h", 0.1532, 0.6532, 0], ["Ga", "4a", 0, 0, 0.25]], "relaxed_in": "PBEsol", "starting_structure": "a measured one from the Crystallography Open Database", "before_relaxation": {"space_group": "I4/mcm", "cell": {"a": 6.708, "c": 5.437}, "sites": [["Zr", "8h", 0.1543, 0.6543, 0], ["Ga", "4a", 0, 0, 0.25]]}}, "values": {"volume_Å3_per_atom": 19.71, "density_g_per_cm3": 7.08, "formation_energy_eV_per_atom": -0.509, "band_gap_eV": 0.0, "magnetic_order": "none"}, "measured": ["Measured at an unlisted temperature: a = 6.708 Å and c = 5.437 Å (Havinga et al., Journal of the Less-Common Metals 27, 169, 1972; COD 1524521). The relaxed volume is 3.3% smaller. In the measured cell, the relaxed fractional coordinates put every atom within 0.01 Å of its measured place."], "notes_on_the_results": {"notes": ["Relaxed Zr₂Ga: space group I4/mcm, 6 atoms in the primitive cell, 19.71 Å³ per atom, 7.08 g/cm³", "Neighbours: Zr has 4 Ga at 2.85 Å and 11 Zr (1 at 2.87 and 10 at 3.25 to 3.56 Å). Ga has 2 Ga at 2.69 Å and 8 Zr at 2.85 Å.", "Formation energy: −0.509 eV per atom, from hcp Zr (space group P6_3/mmc) and α-Ga (space group Cmce).", "Magnetism: no moments. No lower state came from starting with parallel spins.", "Band gap (PBEsol): none, so it is a metal. The density of states at the Fermi level, averaged over about 0.1 eV, is 0.95 per eV per atom."]}, "run_times": {"this_calculation": ["VASP, PBEsol single point, 4 runs (6 atoms): from 15 s (192 k-points, light settings) to 41 s (360 k-points) on 16 vCPUs, summing to 2.1 min.", "The learned potential PET-OMat, finite-difference Hessian to precondition DFT's relaxation (6 atoms): 11 s on 4 vCPUs (AMD EPYC).", "VASP, PBEsol relaxation (6 atoms, 192 k-points, 5 steps): 1.7 min on 16 vCPUs (AMD EPYC).", "VASP, PBEsol single point with band energies (6 atoms, 360 k-points, bands at 94 k-points): 51 s on 16 vCPUs (AMD EPYC).", "Together these used 74 vCPU-minutes."]}}